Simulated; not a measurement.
{"formula": "YAu", "space_group": "Cmcm", "property": "surface energy and work function", "of": {"face": "(1 1 0)", "termination": "Y, with Au at 0.97 Å beneath it as cut"}, "method": {"name": "r²SCAN on a slab", "program": "dft", "known_error": "In our r²SCAN tests, work functions were 0.2 eV too low on average and up to 0.7 (37 faces of 16 crystals), and five elements' mean surface energies within 21% of measurement; compounds' are untested."}, "notes": ["The surface stress is rough: in our test on one face of a metal, it went from 0.8 to 1.9 N/m with the mesh and the thickness.", "The cut breaks 22.3 Y–Au (3.03 to 3.10 Å) bonds per nm², for the two new faces together.", "The slab is bare and stoichiometric. A learned potential (PET-OMat) chose its cut and starting positions, from which r²SCAN relaxed it. A reconstruction may have been missed, and no other thickness was tried.", "The values leave out spin–orbit coupling."], "values": {"surface_energy_J_per_m2": 1.26, "work_function_eV": 2.65, "tensile_surface_stress_averaged_over_directions_N_per_m": 0.7, "outer_atoms_move_out_from_slab_middle_A": {"Y": -0.24}}, "structure": {"cell": {"a": 3.742, "b": 10.964, "c": 4.638}, "sites": [["Y", "4c", 0, 0.1383, 0.25], ["Au", "4c", 0, 0.4125, 0.25]], "relaxed_in": "r²SCAN", "starting_structure": "a calculated one from the Materials Project", "slab": {"atoms": 16, "thickness_A": 14.2, "surface_cell": {"a": 4.64, "b": 5.79, "gamma": 90.0}}}, "ground_state": {"method": "r²SCAN", "program": "dft", "energy_above_hull_meV_per_atom": 0, "magnetic_order": "none"}, "notes_on_the_results": {"notes": ["Another cut of this face gives 1.17 J/m²."]}, "run_times": {"this_property": ["The learned potential PET-OMat, first guess at the structure, which DFT may not use (4 atoms): 8 s on 4 vCPUs (AMD EPYC).", "The learned potential PET-OMat, screening and relaxations of candidate slabs, 3 runs (at most 112 atoms): from 21 s (1 face) to 66 s (13 faces) on 16 vCPUs, summing to 2.1 min.", "r²SCAN relaxation in a fixed cell, 4 runs (cell with vacuum, 4 steps): from 16 s (12 atoms, 100 k-points) to 26 s (16 atoms, 56 k-points) on 16 vCPUs (AMD EPYC), summing to 82 s.", "r²SCAN single point, 4 runs (cell with vacuum): from 16 s (12 atoms, 180 k-points) to 25 s (16 atoms, 120 k-points) on 16 vCPUs (AMD EPYC), summing to 85 s.", "r²SCAN single point, 3 runs (4 atoms): from 31 s (3,150 k-points) to 37 s (2,160 k-points) on 4 vCPUs (AMD EPYC), summing to 1.7 min.", "Together these used 85 vCPU-minutes.", "These runs were for 4 cuts of its faces together."]}}